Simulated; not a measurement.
{"formula": "RbNaO", "space_group": "P4/nmm", "property": "electronic permittivity and Born charges", "method": {"name": "HSE06 perturbation theory, with the ions held, on the structure from r²SCAN", "program": "dft", "known_error": "In our tests of HSE06 on 19 crystals without moments, the electronic permittivity was typically 2% from the measured one, and at worst 35% too low."}, "notes": ["The indices and the reflectance, at normal incidence, hold well below the gap and above the vibrations, and the polarisability is by Clausius and Mossotti's relation. A single permittivity is a mean over directions, and the single index and the reflectance follow from the mean electronic permittivity. The principal indices are listed lowest first, and the birefringence is their spread.", "Tensors have x along a and y in the plane of a and b, and a Born tensor is that of the atom at its site's listed position, with a row for each direction of the field.", "The structure's stability wasn't tested in HSE06.", "The remaining notes are on the crystal's structure and ground state.", "The gap in r²SCAN is typically 20 to 30% too narrow, by our tests."], "caution": "The crystal's structure or ground state is in some doubt; see the notes after the results.", "structure": {"origin_choice": 2, "cell": {"a": 4.05, "c": 6.498}, "sites": [["Rb", "2c", 0.25, 0.25, 0.357], ["Na", "2a", 0.75, 0.25, 0], ["O", "2c", 0.25, 0.25, 0.8063]], "relaxed_in": "r²SCAN", "starting_structure": "a calculated one from the Materials Project"}, "values": {"electronic_permittivity": 2.98, "refractive_index": 1.73, "principal_refractive_indices": [1.719, 1.719, 1.744], "birefringence": 0.026, "reflectance_below_the_gap": 0.071, "electronic_polarisability_Å3_per_formula_unit": 5.07, "electronic_permittivity_tensor": [[2.95, 0, 0], [0, 2.95, 0], [0, 0, 3.04]], "born_charges_e": [{"site": "Rb", "mean": 1.13}, {"site": "Na", "mean": 0.94, "tensor": [[0.94, 0, 0], [0, 0.94, 0], [0, 0, 0.95]]}, {"site": "O", "mean": -2.07, "tensor": [[-2.06, 0, 0], [0, -2.06, 0], [0, 0, -2.08]]}]}, "ground_state": {"method": "r²SCAN", "program": "dft", "energy_above_hull_meV_per_atom": 0, "magnetic_order": "none"}, "notes_on_the_results": {"notes": ["The remaining notes are on the crystal's structure and ground state.", "Learned potentials relaxed some other structures of this formula and put them higher, and DFT didn't calculate them, so one may still be lower."]}, "run_times": {"this_property": ["HSE06 single point (6 atoms, 36 k-points): 6 s on 16 vCPUs (AMD EPYC).", "HSE06 DFPT permittivity and Born charges with their ground state (6 atoms, 36 k-points, 144-point k-mesh for the field's response in a reduced basis, 600-point k-mesh for the sum of the electric susceptibility, 18-point k-mesh for the exact exchange in that response): 3.6 min on 16 vCPUs (Intel Xeon).", "Together these used 59 vCPU-minutes."]}}